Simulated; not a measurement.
{"formula": "Ti4AuSi4", "space_group": "C2/m", "property": "optical response and colour of a metal", "method": {"name": "r²SCAN", "program": "dft", "known_error": "In our tests on 21 metals, its reflectance near 633 nm missed the measured one by 4 percentage points in the median, but by 19 to 28 in copper, TiN and AuAl₂, and in an earlier test by 38 in VN."}, "notes": ["The spectrum is that of independent particles, without local fields or spin–orbit coupling. The free electrons' damping isn't calculated, but taken as 0.1 eV. The transitions between bands are smeared by 0.1 eV, and their lifetimes, which would smooth peaks and dips, are left out.", "A reflectance is a flat surface's at normal incidence, and the colour is that of its mirror reflection in daylight. They and ε are means over polarisations. The film is free-standing and has that mean ε, and the sunlight is AM1.5G. The sphere is far smaller than the wavelength, and a value for a range is a mean over photon energy.", "The lowest plasmon is taken as the first energy at which ε₁ rises through zero with an ε₂ under 2, or under 5 if that zero is sharp. The strongest peak of energy loss can lie far higher. Over 8 eV ε₁ often grazes zero, so the plasmon can be many eV wide, and another zero could have counted. Its energy hasn't been tested against measurement."], "values": {"unscreened_plasma_energy_of_free_electrons_eV": 2.76, "least_unscreened_plasma_energy_over_polarisations_eV": 2.54, "polarisation_of_plasmon_and_onset": "in the direction in which the crystal conducts best", "lowest_plasmon_eV": 18.1, "interband_onset_eV": null, "reflectance_percent": {"450 nm": 43, "550 nm": 50, "633 nm": 52, "650 nm": 52}, "permittivity_at_633_nm": {"ε1": 2.4, "ε2": 20}, "interband_ε2": {"0.5 eV": 48, "0.75 eV": 47, "1 eV": 39, "1.25 eV": 30, "1.5 eV": 24, "2 eV": 20, "3 eV": 13, "5 eV": 12}, "colour_CIELAB": {"L*": 76, "a*": 0, "b*": 7, "C*": 7}, "sunlight_absorbed_by_an_opaque_piece_percent": 46, "daylight_through_a_10_nm_film_percent": 26, "width_of_hyperbolic_range_eV": 0.0, "absorption_of_a_small_sphere_in_water_um2_per_um3": {"400 to 700 nm": 15, "700 to 1350 nm": 5.2}, "mean_interband_ε2_from_800_to_2500_nm": 37}, "structure": {"cell": {"a": 9.318, "b": 3.703, "c": 8.524, "beta": 111.33}, "sites": [["Ti", "4i", 0.1004, 0, 0.3832], ["Ti", "4i", 0.2444, 0, 0.8345], ["Au", "2a", 0, 0, 0], ["Si", "4i", 0.3757, 0, 0.3911], ["Si", "4i", 0.4558, 0, 0.1626]], "relaxed_in": "r²SCAN", "starting_structure": "a guess, made by putting other elements into a known structure and scaling its cell"}, "ground_state": {"method": "r²SCAN", "program": "dft", "energy_above_hull_meV_per_atom": 47, "magnetic_order": "none"}, "notes_on_the_results": {"notes": ["The free electrons' plasma energy is 2.76 eV (3.1 at 9° from c, 2.6 nearly perpendicular to the bc plane and 2.5 along b). The plasmon is given for light polarised in the direction in which the crystal conducts best. That polarisation's ε₁ first rises through zero at 0.45 eV, but with an ε₂ of 46 that is too damped to count as a plasmon. The lowest zero that is sharp, or has little loss, is the plasmon at 18.10 eV.", "For light polarised in the direction in which the crystal conducts best, the ε₂ of the transitions between bands is already over 1 at 0.3 eV, the lowest energy that is looked at, so no onset is given. A clear window, in which it stays under 1 just above the plasmon, is looked for only where the plasmon lies under 5 eV.", "At 633 nm, depending on the polarisation, the reflectance runs from 50 to 54%, a contrast of 4 points.", "The absorption of a small sphere of it in water has no strong, clear peak between 0.5 and 5 eV, but rises to 38 μm² per μm³ by 5 eV. The sphere's plasmon needs ε₁ near −3.5 and a small ε₂.", "From 5.52 eV to 6.15 eV, ε₁ is negative for one polarisation and positive for another, and that is the widest of several such stretches. But to count as hyperbolic it has to be larger in size than ε₂ in both, and no such range is 0.05 eV wide. Within that stretch it comes nearest at 5.88 eV, where ε is −1.3 + 11i along b and 1.4 + 12i at 33° from c."]}, "run_times": {"this_property": ["r²SCAN single point with independent-particle optics (9 atoms, 480 k-points, 240-point k-mesh for the optics, 104 bands, k·p interpolation between the k-points): 95 s on 4 vCPUs (AMD EPYC)."]}}